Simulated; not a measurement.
{"formula": "Re2O5(SO4)2", "space_group": "Pba2", "property": "a calculation that gave no result", "of": {"calculation": "a switching path"}, "method": {"name": "a switching path, for the crystal as relaxed in r²SCAN+rVV10", "program": "The DFT code for the ground state"}, "notes": ["The remaining notes are on the crystal's structure and ground state.", "The gap in r²SCAN+rVV10 is typically 20 to 30% too narrow, by our tests.", "With spin–orbit coupling a gap in r²SCAN+rVV10 is usually too narrow, so it needn't be nearer the real one than the gap without."], "structure": {"cell": {"a": 8.336, "b": 9.63, "c": 5.871}, "sites": [["Re", "4c", 0.1794, 0.1073, 0], ["S", "4c", 0.1358, 0.8244, 0.3337], ["O", "2a", 0, 0, 0.9217], ["O", "4c", 0.0375, 0.1463, 0.3068], ["O", "4c", 0.1101, 0.258, 0.8959], ["O", "4c", 0.159, 0.6868, 0.1973], ["O", "4c", 0.1808, 0.8062, 0.5639], ["O", "4c", 0.1929, 0.5506, 0.7995], ["O", "4c", 0.2328, 0.9294, 0.2096]], "relaxed_in": "r²SCAN+rVV10", "starting_structure": "a measured one from the Crystallography Open Database"}, "ground_state": {"method": "r²SCAN+rVV10", "program": "dft", "energy_above_hull_meV_per_atom": 0, "magnetic_order": "none"}, "notes_on_the_results": {"notes": ["The polarisation would be the change from a reference, a non-polar structure halfway to the reversed crystal, and each near one that DFT was given couldn't be relaxed, or changed too far as it relaxed. The search went on to far references, which take a large shear, or a shift of over 1.2 Å for some atom or 0.56 Å as a root mean square, but any that DFT was given couldn't be relaxed, or changed too far as it relaxed. Of six far references that were found, DFT was given only the nearest two."]}, "run_times": {"this_calculation": ["r²SCAN+rVV10 relaxation, 9 runs (34 atoms): from 8 s (24 k-points, 2 steps) to 1.8 min (24 k-points, 22 steps) on 16 vCPUs (AMD EPYC), summing to 6.4 min.", "The learned potential PET-OMat, screening of polarisation-switching paths (34 atoms, 6 paths): 2.3 min on 4 vCPUs (AMD EPYC).", "Together these used 1.9 vCPU-hours."]}}